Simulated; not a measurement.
{"formula": "Cu(NH3)2Br", "space_group": "C2/c", "property": "Seebeck coefficient against doping and temperature", "of": {"carriers": "electrons"}, "method": {"name": "Boltzmann equation at a constant relaxation time, on r²SCAN's bands with spin–orbit coupling and without rVV10", "program": "The DFT code and BoltzTraP2 26.3.1", "known_error": "In our only tests with gaps over 1 eV in r²SCAN, on three oxides and TiCoSb, whose gaps reach 2.2 eV, it fell short of all 14 measured coefficients, typically by a third."}, "notes": ["BoltzTraP2 interpolated the bands from 476 k-points that symmetry leaves distinct, and misses further points near the edges by about 1 meV.", "Each mass is that of one parabolic band with as many electrons and the same conductivity or Seebeck coefficient.", "The values without an axis are for grains of all orientations side by side. In so low a symmetry the axes are the conductivity's principal ones, which are found anew at each doping and temperature.", "While one sign of carrier conducts, the coefficient depends on how the relaxation time changes with energy, and not on its length. The second set of values has scattering in proportion to the density of states, which in doped crystals missed measurements by more, nearly always falling short, and sometimes had the wrong sign.", "The highest power factor is sought among the dopings of 10¹⁷ to 10²¹ per cm³ that give the coefficient the carriers' own sign, and leave the Fermi level within 0.5 eV of the gap.", "Doping only moves the Fermi level in the static crystal's bands, which is crude at 10²¹ per cm³. Phonon drag and polarons are left out, and whether the crystal can be so doped or so heated isn't calculated.", "The remaining notes are on the crystal's structure and ground state.", "r²SCAN+rVV10 puts Cu's and Ag's filled d levels too high, so such a compound's gap is typically 0.6 to 1.1 eV too narrow, and can close."], "caution": "Some of these results are doubtful; see the notes after them.", "values": {"net_doping_per_cm3": [1e+18, 1e+19, 1e+20, 1e+21], "seebeck_coefficient_microvolt_per_K": {"300 K": [-407, -216, -70, null], "600 K": [-497, -301, -126, null], "900 K": [-550, -353, -169, null]}, "seebeck_coefficient_with_scattering_by_density_of_states_microvolt_per_K": {"300 K": [-358, -174, -46, null], "600 K": [-449, -255, -90, null], "900 K": [-501, -305, -126, null]}, "seebeck_coefficient_by_axis_microvolt_per_K": {"best conducting": {"300 K": [-407, -216, -70, null], "600 K": [-497, -301, -126, null], "900 K": [-549, -352, -168, null]}, "second": {"300 K": [-406, -215, -69, null], "600 K": [-496, -300, -125, null], "900 K": [-548, -351, -166, null]}, "third": {"300 K": [-409, -218, -71, null], "600 K": [-500, -304, -129, null], "900 K": [-554, -357, -173, null]}}, "conductivity_over_relaxation_time_1e18_per_ohm_m_s": {"300 K": [0.054, 0.54, 5.2, null], "600 K": [0.053, 0.53, 5.2, null], "900 K": [0.052, 0.52, 5.1, null]}, "conductivity_over_relaxation_time_by_axis_1e18_per_ohm_m_s": {"best conducting": {"300 K": [0.058, 0.58, 5.5, null], "600 K": [0.056, 0.56, 5.4, null], "900 K": [0.055, 0.55, 5.3, null]}, "second": {"300 K": [0.058, 0.58, 5.5, null], "600 K": [0.056, 0.56, 5.4, null], "900 K": [0.054, 0.54, 5.2, null]}, "third": {"300 K": [0.048, 0.48, 4.7, null], "600 K": [0.047, 0.47, 4.7, null], "900 K": [0.047, 0.47, 4.6, null]}}, "fermi_level_above_the_conduction_band_bottom_eV": {"300 K": [-0.06, 0.01, 0.15, null], "600 K": [-0.17, -0.04, 0.13, null], "900 K": [-0.3, -0.12, 0.11, null]}, "conductivity_mass_in_electron_masses": {"300 K": [0.52, 0.52, 0.54, null], "600 K": [0.53, 0.53, 0.55, null], "900 K": [0.54, 0.55, 0.56, null]}, "seebeck_mass_in_electron_masses": {"300 K": [0.51, 0.51, 0.52, null], "600 K": [0.51, 0.52, 0.52, null], "900 K": [0.52, 0.52, 0.52, null]}, "highest_power_factor_over_relaxation_time_1e10_W_per_m_K2_s": {"300 K": 3.0, "600 K": 8.3, "900 K": 15}, "doping_at_that_power_factor_per_cm3": {"300 K": 3e+19, "600 K": 9e+19, "900 K": 2e+20}, "seebeck_coefficient_at_that_power_factor_microvolt_per_K": {"300 K": -132, "600 K": -134, "900 K": -137}, "gap_of_these_bands_eV": 2.39}, "structure": {"cell": {"a": 6.652, "b": 12.671, "c": 5.655, "beta": 114.31}, "sites": [["Cu", "4a", 0, 0, 0], ["N", "8f", 0.1731, 0.1236, 0.0924], ["H", "8f", 0.0856, 0.1915, 0.0773], ["H", "8f", 0.216, 0.3806, 0.7172], ["H", "8f", 0.2383, 0.3689, 1.0181], ["Br", "4e", 0, 0.3701, 0.25]], "relaxed_in": "r²SCAN+rVV10", "starting_structure": "a measured one from the Crystallography Open Database"}, "ground_state": {"method": "r²SCAN+rVV10", "program": "dft", "energy_above_hull_meV_per_atom": 21, "magnetic_order": "none"}, "notes_on_the_results": {"notes": ["The bands have a gap of 2.39 eV, against a gap of 2.39 eV without spin–orbit coupling.", "Within 0.3 eV of their bottom, the conduction bands have minima at Γ (one valley).", "A null Seebeck coefficient at one doping is where the Fermi level would lie over 0.5 eV beyond the gap, which wasn't calculated."]}, "run_times": {"this_property": ["r²SCAN single point (20 atoms, 48 k-points): 5 s on 4 vCPUs (AMD EPYC).", "r²SCAN single point (20 atoms, 192 k-points): 10 s on 16 vCPUs (AMD EPYC).", "r²SCAN single point with band energies (20 atoms, 48 k-points, bands at 94 k-points): 8 s on 16 vCPUs (AMD EPYC).", "r²SCAN single point with band energies (20 atoms, 48 k-points, bands at 19 k-points): 11 s on 4 vCPUs (AMD EPYC).", "r²SCAN+SOC single point with band energies, 3 runs (20 atoms, 48 k-points): from 13 s (bands at 63 k-points) to 49 s (bands at 262 k-points) on 16 vCPUs (AMD EPYC), summing to 87 s.", "BoltzTraP2, band interpolation and Boltzmann transport (20 atoms, 4 bands, 476 irreducible k-points): 5 s on 4 vCPUs (AMD EPYC).", "BoltzTraP2, band interpolation and search for valleys (20 atoms, 4 bands, 476 irreducible k-points): 3 s on 4 vCPUs (AMD EPYC).", "Together these used 30 vCPU-minutes."]}}